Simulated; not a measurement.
{"material": "amorphous SiO₂/largely crystalline HfO₂ with an oxide layer of 75% Mo and 25% P", "family": "dipole layers between amorphous silica and largely crystalline hafnia", "design": {"dopant": "Mo", "codopant": "P", "share": 25}, "added_cations_1e14_per_cm2": {"Mo": 5.44, "P": 1.81}, "method": "Learned potentials made this structure. NEP89 quenched the two films, and PET-MAD relaxed them, and then, with every mass set to 25 u, melted the middle of the stack at 5000 K, held it at 3200 K for 4.5 ps, cooled it to 1400 K in 9 ps and then to 100 K, and relaxed it. r²SCAN at 500 eV (PAW, Γ point, dipole correction) then relaxed it for up to 12 steps, towards 0.12 eV/Å. Atoms tagged 0 stayed where the potentials put them, and those tagged 2 moved as one body. The undoped stacks' and crystalline oxides' values were calculated beforehand in the DFT code, with the same PAW files. A threshold shift is the vacuum step of a blank, which is the same stack with a layer of HfO₂, less this stack's. In trials with P alone, no chain of bonds joined the silica to the hafnia in 3 of 16 cells. The shift of such a cell is that of two separate faces with the oxide between them, and not of a bonded gate stack.", "check_against_measurements": "This method missed its check: for six elements, differences between mean shifts were 0.32 V off, where 0.25 was allowed and predicting no change gives 0.44. That supports a large change's direction, and not its size. The other quantities are unchecked. No measured shift was compared for Mo. No measured shift was compared for P.", "limits": "There is no silicon channel, gate metal or fixed charge, and the layer was put at the interface by hand. The potentials have no explicit long-range electrostatics. PET-MAD's energies favour large dipoles more than r²SCAN's do, so it probably exaggerates differences between layers. The slab's free faces can set its gap. The melt's height is fixed by an assumed volume for each oxide, which the added thickness mostly repeats.", "note": "This is one small glass. Its step scatters from glass to glass by 0.6 to 1.2 V, depending on the layer, so only the mean of many is a prediction. A state's shares are as the DFT code divides it among the atoms, and another division would give other shares.", "zero_of_the_shifts": "The blank only adds HfO₂ to HfO₂, which should shift nothing, yet its vacuum step lies 0.26 ± 0.05 V from that of the stack with no layer, for an unknown cause. So the zero of these shifts is unsure by about that much, and those from the blank were mostly more negative than the measured ones. This layer's mean shift is negative from the blank and positive from the stack with no layer, so the calculation doesn't show which way it moves a threshold.", "left_out_of_the_mean_because": "the gap was under 0.2 eV", "r2SCAN": {"vacuum_step_hafnia_less_silica_eV": -1.703, "slab_gap_eV": 0.023, "highest_filled_state_shares": {"Si": 0.04, "O": 0.95, "Hf": 0.0, "Mo": 0.01, "P": 0.0}, "lowest_empty_state_shares": {"Si": 0.0, "O": 0.35, "Hf": 0.02, "Mo": 0.62, "P": 0.0}, "threshold_shift_V": 1.307, "largest_force_left_eV_per_angstrom": 0.116, "dopants": {"Mo": {"effective_coordination_number": 4.2, "oxygen_bond_angstrom": 1.817, "share_of_its_oxygens_on_Si": 0.08, "share_of_its_oxygens_on_Hf": 0.54}, "P": {"effective_coordination_number": 3.98, "oxygen_bond_angstrom": 1.538, "share_of_its_oxygens_on_Si": 0.0, "share_of_its_oxygens_on_Hf": 0.88}}, "Si_O_Si_bridges": 46, "oxygens_on_one_Si": 4, "O_O_bonds": 0}, "structure_from_the_learned_potentials": {"cell_angstrom": [10.5, 10.5, 32.0], "elements": "Si O O Si Si Si Si O O Si Si O Si O O O O O O Si O O Si O O O O Si O Si O Si O O O O O O Si O O O Si O Si O Si Si O Si O Si Si O O Si O O O O O O O Si O Si O O O O O O O O O O Hf O O O O O O Hf Hf O Hf Hf Hf Hf O Hf O O Hf Hf Hf O O O O O O Hf Hf O O O O O O O Hf O O Hf O O O O O Hf O Hf O O O O O O O Hf O Hf O Hf Hf O O O Hf O Hf Hf Mo O O P O O O O O O O O O P O Mo O O O O O O O Mo O Mo Mo Mo O O O", "tags": "1110011111001010100011011001101010001010101110000111001010011011011101011112112112111111121112112111212211211121221112212111221212211211211122111111111111111111111111111111111", "positions_angstrom": [[9.689, 0.215, 13.875], [5.011, 4.946, 10.672], [2.924, 9.306, 12.272], [3.596, 3.694, 6.833], [5.059, 10.08, 8.653], [4.363, 4.294, 14.221], [2.596, 6.19, 12.729], [9.063, 10.418, 12.43], [9.997, 1.848, 13.794], [1.444, 8.87, 12.796], [6.963, 6.134, 8.42], [6.933, 4.547, 8.711], [9.556, 9.54, 11.164], [4.485, 0.013, 5.442], [5.58, 4.928, 13.385], [4.47, 0.942, 7.957], [1.889, 1.825, 12.636], [0.477, 1.61, 8.1], [4.698, 9.013, 7.505], [1.615, 8.083, 7.292], [4.038, 6.724, 12.193], [10.303, 5.724, 9.618], [4.222, 6.594, 6.786], [0.177, 3.637, 11.679], [8.052, 3.727, 11.002], [10.227, 4.294, 7.442], [6.672, 10.283, 8.819], [4.311, 9.772, 11.532], [4.113, 2.866, 13.536], [5.058, 1.201, 6.44], [0.887, 3.713, 14.312], [3.952, 9.093, 6.041], [9.908, 10.468, 9.904], [4.401, 7.62, 5.505], [2.312, 8.982, 6.083], [0.42, 6.954, 7.219], [1.714, 7.383, 13.386], [8.428, 6.353, 7.718], [4.553, 3.57, 9.912], [5.656, 6.439, 7.528], [0.425, 8.759, 11.55], [4.059, 3.789, 8.38], [3.476, 2.075, 12.281], [3.441, 2.902, 10.895], [7.301, 3.271, 9.698], [4.502, 2.638, 5.989], [7.608, 0.792, 7.92], [0.862, 3.185, 7.917], [8.03, 2.126, 8.792], [6.864, 7.93, 11.016], [8.607, 0.014, 15.076], [0.738, 4.695, 10.529], [9.959, 5.845, 7.958], [2.048, 3.235, 6.817], [8.349, 8.517, 10.951], [10.395, 0.1, 8.354], [6.68, 7.274, 9.552], [1.39, 3.783, 9.344], [3.802, 5.15, 6.184], [4.117, 9.793, 9.923], [0.65, 9.86, 13.903], [8.996, 0.065, 7.491], [3.031, 5.199, 13.961], [5.368, 5.775, 12.021], [0.916, 9.347, 8.093], [0.63, 2.811, 12.989], [5.824, 2.583, 9.953], [5.744, 8.984, 11.615], [6.688, 1.162, 6.604], [1.794, 5.552, 11.455], [2.917, 7.122, 7.701], [6.71, 6.657, 11.992], [1.754, 0.959, 22.404], [4.23, 0.362, 22.518], [9.174, 7.61, 22.755], [6.791, 0.296, 26.558], [4.012, 2.667, 17.362], [7.394, 6.808, 20.51], [8.721, 6.073, 24.917], [0.762, 6.706, 21.574], [5.766, 1.666, 16.9], [9.985, 4.032, 24.176], [4.716, 7.707, 20.369], [7.935, 3.555, 21.055], [10.284, 3.097, 15.823], [9.449, 6.704, 14.318], [3.06, 0.711, 20.763], [4.181, 4.077, 20.313], [0.249, 2.377, 23.212], [5.319, 5.873, 25.427], [1.347, 3.731, 22.01], [5.578, 2.32, 23.551], [9.407, 8.355, 19.47], [3.632, 9.464, 25.385], [6.126, 10.331, 21.711], [10.341, 5.957, 23.549], [7.658, 7.651, 24.211], [9.968, 9.95, 21.725], [6.065, 7.058, 18.166], [3.856, 2.276, 19.462], [6.703, 4.874, 26.401], [9.478, 4.591, 19.952], [0.423, 7.574, 24.681], [5.551, 9.915, 25.367], [2.597, 7.404, 21.069], [6.45, 8.477, 22.573], [7.465, 2.739, 24.468], [6.225, 6.143, 23.628], [4.648, 4.478, 18.296], [3.162, 7.965, 22.829], [2.043, 2.536, 24.302], [2.881, 6.859, 18.525], [2.795, 0.608, 24.13], [6.117, 7.944, 25.537], [2.087, 9.352, 20.449], [9.312, 6.496, 20.721], [3.728, 5.633, 21.608], [6.437, 0.328, 23.75], [4.677, 4.16, 24.404], [4.785, 10.272, 20.139], [3.565, 6.604, 25.929], [2.91, 4.136, 23.354], [10.33, 4.994, 16.667], [0.151, 10.104, 19.943], [8.6, 9.33, 24.828], [9.944, 0.864, 24.272], [8.72, 5.137, 22.193], [8.956, 2.46, 26.507], [6.079, 4.556, 20.919], [1.892, 5.699, 23.895], [4.512, 1.35, 24.954], [0.549, 3.302, 20.184], [4.82, 4.196, 15.823], [8.233, 0.989, 25.388], [7.305, 4.693, 17.644], [10.218, 9.335, 23.612], [8.358, 4.116, 25.602], [6.7, 1.901, 21.787], [9.237, 7.456, 17.018], [4.095, 2.952, 22.089], [2.515, 7.732, 24.685], [1.51, 9.663, 24.433], [1.576, 5.268, 17.711], [5.873, 6.582, 21.676], [5.935, 5.5, 17.112], [4.228, 9.052, 17.937], [2.084, 4.466, 19.556], [8.892, 1.967, 18.282], [6.787, 9.665, 17.367], [7.861, 2.59, 19.22], [9.248, 0.582, 18.814], [6.994, 9.442, 19.985], [0.238, 6.549, 18.801], [9.604, 2.452, 21.537], [0.672, 8.955, 17.949], [7.033, 6.29, 15.694], [5.913, 10.446, 14.884], [10.137, 7.847, 18.174], [2.74, 0.774, 17.84], [3.151, 7.73, 16.903], [4.469, 6.933, 16.152], [4.413, 0.775, 12.119], [1.204, 1.375, 19.95], [2.186, 3.535, 16.947], [3.338, 1.518, 15.492], [10.204, 2.808, 18.172], [1.806, 6.722, 16.272], [2.205, 0.448, 16.226], [8.676, 4.18, 15.082], [5.67, 8.708, 19.025], [8.834, 5.893, 15.631], [6.925, 0.412, 16.132], [2.652, 9.208, 15.813], [0.577, 1.134, 16.087], [8.445, 1.935, 16.801]]}, "structure_after_r2SCAN": {"cell_angstrom": [10.5, 10.5, 32.0], "elements": "Si O O Si Si Si Si O O Si Si O Si O O O O O O Si O O Si O O O O Si O Si O Si O O O O O O Si O O O Si O Si O Si Si O Si O Si Si O O Si O O O O O O O Si O Si O O O O O O O O O O Hf O O O O O O Hf Hf O Hf Hf Hf Hf O Hf O O Hf Hf Hf O O O O O O Hf Hf O O O O O O O Hf O O Hf O O O O O Hf O Hf O O O O O O O Hf O Hf O Hf Hf O O O Hf O Hf Hf Mo O O P O O O O O O O O O P O Mo O O O O O O O Mo O Mo Mo Mo O O O", "tags": "1110011111001010100011011001101010001010101110000111001010011011011101011112112112111111121112112111212211211121221112212111221212211211211122111111111111111111111111111111111", "positions_angstrom": [[9.827, 0.117, 13.793], [5.054, 4.985, 10.601], [3.061, 9.28, 12.286], [3.596, 3.694, 6.833], [5.059, 10.08, 8.653], [4.464, 4.24, 14.088], [2.688, 6.16, 12.646], [9.151, 10.295, 12.389], [10.098, 1.748, 13.694], [1.573, 8.818, 12.717], [6.963, 6.134, 8.42], [6.933, 4.547, 8.711], [9.661, 9.472, 11.101], [4.485, 0.013, 5.442], [5.674, 4.875, 13.258], [4.47, 0.942, 7.957], [1.96, 1.729, 12.519], [0.477, 1.61, 8.1], [4.698, 9.013, 7.505], [1.615, 8.083, 7.292], [4.128, 6.736, 12.148], [10.308, 5.735, 9.618], [4.222, 6.594, 6.786], [0.235, 3.639, 11.671], [8.115, 3.793, 10.941], [10.227, 4.294, 7.442], [6.672, 10.283, 8.819], [4.425, 9.749, 11.514], [4.177, 2.808, 13.456], [5.058, 1.201, 6.44], [1.057, 3.567, 14.243], [3.952, 9.093, 6.041], [9.945, 10.489, 9.905], [4.401, 7.62, 5.505], [2.312, 8.982, 6.083], [0.42, 6.954, 7.219], [1.796, 7.336, 13.317], [8.428, 6.353, 7.718], [4.588, 3.59, 9.886], [5.656, 6.439, 7.528], [0.564, 8.741, 11.464], [4.059, 3.789, 8.38], [3.542, 2.034, 12.198], [3.477, 2.932, 10.868], [7.321, 3.278, 9.68], [4.502, 2.638, 5.989], [7.608, 0.792, 7.92], [0.862, 3.185, 7.917], [8.03, 2.126, 8.792], [6.964, 7.932, 10.976], [8.754, -0.161, 14.975], [0.757, 4.708, 10.509], [9.959, 5.845, 7.958], [2.048, 3.235, 6.817], [8.479, 8.433, 10.851], [10.395, 0.1, 8.354], [6.679, 7.284, 9.534], [1.39, 3.783, 9.344], [3.802, 5.15, 6.184], [4.15, 9.738, 9.926], [0.795, 9.799, 13.837], [8.996, 0.065, 7.491], [3.131, 5.144, 13.852], [5.456, 5.791, 11.942], [0.916, 9.347, 8.093], [0.73, 2.734, 12.899], [5.854, 2.6, 9.975], [5.885, 9.018, 11.583], [6.688, 1.162, 6.604], [1.868, 5.548, 11.383], [2.917, 7.122, 7.701], [6.802, 6.666, 11.962], [1.979, 0.739, 22.158], [4.451, 0.114, 22.259], [9.401, 7.392, 22.507], [7.03, 0.072, 26.305], [4.167, 2.463, 17.127], [7.595, 6.564, 20.28], [8.96, 5.849, 24.664], [0.981, 6.487, 21.331], [5.908, 1.457, 16.629], [10.224, 3.808, 23.923], [4.927, 7.517, 20.125], [8.15, 3.354, 20.839], [10.429, 2.919, 15.707], [9.626, 6.467, 14.106], [3.258, 0.498, 20.516], [4.4, 3.845, 20.093], [0.481, 2.152, 22.966], [5.558, 5.649, 25.174], [1.591, 3.498, 21.765], [5.812, 2.121, 23.32], [9.568, 8.169, 19.225], [3.871, 9.24, 25.132], [6.349, 10.126, 21.496], [10.579, 5.731, 23.304], [7.897, 7.427, 23.958], [10.229, 9.721, 21.476], [6.253, 6.84, 17.963], [4.034, 2.061, 19.214], [6.943, 4.65, 26.148], [9.69, 4.39, 19.718], [0.663, 7.35, 24.428], [5.79, 9.691, 25.114], [2.797, 7.172, 20.796], [6.662, 8.256, 22.333], [7.704, 2.515, 24.215], [6.456, 5.916, 23.372], [4.888, 4.26, 18.094], [3.392, 7.722, 22.56], [2.282, 2.312, 24.049], [3.058, 6.694, 18.326], [3.035, 0.384, 23.877], [6.356, 7.719, 25.284], [2.301, 9.136, 20.186], [9.525, 6.3, 20.474], [3.948, 5.422, 21.344], [6.676, 0.104, 23.497], [4.916, 3.936, 24.151], [5.008, 10.08, 19.868], [3.804, 6.38, 25.676], [3.135, 3.907, 23.119], [10.487, 4.832, 16.498], [0.369, 9.899, 19.685], [8.839, 9.106, 24.576], [10.183, 0.64, 24.02], [8.961, 4.922, 21.958], [9.195, 2.236, 26.254], [6.287, 4.332, 20.715], [2.131, 5.475, 23.642], [4.751, 1.126, 24.701], [0.759, 3.099, 19.952], [4.974, 4.067, 15.66], [8.473, 0.764, 25.135], [7.506, 4.505, 17.442], [10.46, 9.112, 23.368], [8.597, 3.891, 25.349], [6.924, 1.687, 21.564], [9.398, 7.272, 16.783], [4.312, 2.714, 21.85], [2.754, 7.508, 24.432], [1.749, 9.439, 24.18], [1.764, 5.109, 17.501], [6.069, 6.368, 21.442], [6.134, 5.332, 16.929], [4.452, 8.843, 17.703], [2.281, 4.294, 19.341], [9.049, 1.756, 18.083], [6.975, 9.47, 17.227], [8.026, 2.373, 19.028], [9.421, 0.375, 18.602], [7.216, 9.243, 19.785], [0.407, 6.375, 18.573], [9.828, 2.243, 21.302], [0.841, 8.757, 17.692], [7.174, 6.084, 15.494], [6.064, 10.097, 14.722], [10.299, 7.663, 17.939], [2.924, 0.527, 17.604], [3.334, 7.545, 16.679], [4.658, 6.741, 15.94], [4.517, 0.767, 12.046], [1.413, 1.164, 19.705], [2.366, 3.359, 16.783], [3.462, 1.346, 15.273], [10.359, 2.602, 17.979], [2.009, 6.516, 16.046], [2.345, 0.252, 15.994], [8.832, 3.987, 14.907], [5.865, 8.559, 18.828], [9.006, 5.691, 15.437], [7.061, 0.174, 15.937], [2.847, 9.012, 15.592], [0.717, 0.961, 15.957], [8.574, 1.75, 16.622]]}, "run_times": ["melt and quench of 2 cells with the learned potential PET-MAD, 64 runs (175 atoms): 2,249 to 5,786 s each on 4 vCPUs (AMD EPYC, Intel Xeon).", "r²SCAN relaxation, 127 runs (175 atoms): 171 to 1,363 s each on 16 vCPUs (AMD EPYC, Intel Xeon).", "HSE06 single point, 3 runs (175 atoms): 626 to 751 s each on 16 vCPUs (AMD EPYC).", "r²SCAN relaxation (175 atoms): 1,046 s on 16 vCPUs (Intel Xeon)."]}